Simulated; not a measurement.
{"formula": "MnCl2·4H2O", "space_group": "P2_1/c", "property": "orbital make-up of the electronic states", "method": {"name": "r²SCAN+U+rVV10 (U = 1.7 eV on Mn), with Löwdin's projections of the states", "program": "our DFT code", "known_error": "In our tests on eleven compounds of Cr to Ni, VASP's U, which acts on other orbitals than our DFT code's, gave the d states 1 to 9 points more of the valence edge, in one made the lowest empty state another band's, and moved the d states' centre up by up to 0.4 eV and the anion's p down by up to 0.6 in the five where those were compared, while another choice of orbitals often changes a share by 10 to 60% of itself."}, "notes": ["Our DFT code projects the states on free atoms' orbitals, made orthogonal by Löwdin's method, and our own script averages over energy, so counts and shares are approximate.", "A shell's centre is the mean energy of the middle 80% of its filled states, over all its element's atoms, and its marks are the means around their 10% and 90% points. Its count includes its share of the bonds, so a formally empty shell has one too.", "What a shell has below the lowest energy that is counted, as in the 2s bands of N, O and F, is left out, so its count can be short.", "Energies are from the valence-band top, and states are counted down to −12 eV. A shell may have gaps between its marks, so its centre is a mean and needn't be a level. Weight in a distant band can pull a mark far out, and the centre too.", "The U lowers the filled states of the shell that it acts on and raises the empty ones, so these figures depend on its size.", "The shares of the highest filled and the lowest empty state are means over any states that are degenerate with them. Those within 0.3 eV can differ, since a flatter band nearby can outweigh that state.", "The remaining notes are on the crystal's structure and ground state.", "In our tests on oxides of divalent Mn or Ni, the gap in r²SCAN with a U was mostly too narrow, by up to 1.8 eV.", "r²SCAN+U+rVV10 can choose the wrong magnetic order, or give one to a crystal that really has none."], "caution": "Some of these results are doubtful; see the notes after them.", "values": {"filled_shells": {"Mn 3d": {"electrons_per_atom": 5.2, "centre_eV": -1.95, "lower_mark_eV": -4.4, "upper_mark_eV": -0.1}, "O 2p": {"electrons_per_atom": 5.0, "centre_eV": -5.16, "lower_mark_eV": -8.4, "upper_mark_eV": -2.1}, "H 1s": {"electrons_per_atom": 0.4, "centre_eV": -7.88, "lower_mark_eV": -8.6, "upper_mark_eV": -4.5}, "Cl 3p": {"electrons_per_atom": 5.7, "centre_eV": -1.91, "lower_mark_eV": -3.1, "upper_mark_eV": -1.0}}, "shares_within_0.3_eV_of_the_valence_band_top_percent": {"Mn 3d": 53, "Cl 3p": 25, "O 2p": 17, "H 1s": 1, "the rest": 4}, "shares_within_0.3_eV_of_the_conduction_band_bottom_percent": {"H 1s": 42, "O 2p": 2, "Cl 3p": 1, "Mn 3d": 1, "the rest": 55}, "shares_of_the_highest_filled_state_percent": {"Mn 3d": 49, "Cl 3p": 36, "O 2p": 10, "H 1s": 1, "the rest": 3}, "shares_of_the_lowest_empty_state_percent": {"H 1s": 42, "O 2p": 1, "the rest": 56}}, "structure": {"cell": {"a": 6.049, "b": 9.28, "c": 11.684, "beta": 110.83}, "sites": [["Mn", "4e", 0.2494, 0.1683, 0.2375], ["O", "4e", 0.044, 0.6155, 0.1965], ["O", "4e", 0.1687, 0.5339, 0.6374], ["O", "4e", 0.4808, 0.729, 0.3395], ["O", "4e", 0.5023, 0.5291, 0.1292], ["H", "4e", 0.0141, 0.6493, 0.1126], ["H", "4e", 0.068, 0.512, 0.1913], ["H", "4e", 0.0118, 0.5736, 0.5965], ["H", "4e", 0.2785, 0.5801, 0.6049], ["H", "4e", 0.321, 0.6925, 0.2938], ["H", "4e", 0.3682, 0.5562, 0.0575], ["H", "4e", 0.4811, 0.1957, 0.0758], ["H", "4e", 0.5028, 0.0758, 0.6391], ["Cl", "4e", 0.0346, 0.6897, 0.9365], ["Cl", "4e", 0.3513, 0.1314, 0.8887]], "relaxed_in": "r²SCAN+U+rVV10 (U = 1.7 eV on Mn)", "starting_structure": "a measured one from the Crystallography Open Database"}, "ground_state": {"method": "r²SCAN+U+rVV10", "program": "our DFT code", "energy_above_hull_meV_per_atom": 0, "magnetic_order": "antiferromagnetic", "kind_of_order_is_decided_in_this_method": false}, "notes_on_the_results": {"notes": ["The rest of the states lies in shells that aren't named, such as most elements' outer s, or in no orbital, as between the atoms. At the conduction-band bottom it is so large that the named shells are a poor description. Most metals' empty p shells aren't projected on, so their neighbours' counts and shares take in part of that weight.", "The remaining notes are on the crystal's structure and ground state.", "Its volume ends 6% smaller than in the measured structure from which it began. The calculation leaves out thermal and zero-point expansion.", "The magnetic order is undecided, since the lowest states are too close to rank with confidence.", "The gap depends on the order: in r²SCAN+U+rVV10 and on the same k-points, another state, with a net moment of 2.5 μB per formula unit, has a gap that is 0.19 eV narrower."]}, "run_times": {"this_property": ["Our DFT code, r²SCAN+U+rVV10 single point with density of states (60 atoms, 45 k-points, 300-point k-mesh for the density of states, spin-polarised): 15 min on 16 vCPUs (Intel Xeon)."]}}